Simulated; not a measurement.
{"formula": "VWO4", "space_group": "I4_1md", "property": "Raman spectrum", "method": {"name": "harmonic modes at Γ, from force constants by displacements in r²SCAN+U", "program": "The DFT code, with our own scripts for the modes and their symmetries", "known_error": "In our tests on 11 magnets with a gap, ten of them with a U, half of 62 measured Raman lines were met within 1.2%, and nine in ten within 3.8%; none of those crystals had an imaginary mode at Γ."}, "notes": ["Only a few kinds of bond are examined in naming a mode's motion, so it may also stretch others.", "Scattering by magnons is left out.", "A negative frequency is an imaginary one.", "Wavevectors q are in the reciprocal axes of the conventional cell.", "The values leave out spin–orbit coupling.", "The remaining notes are on the crystal's structure and ground state.", "The gap in r²SCAN+U may be too narrow, but a U on Mo or W can also open a gap in a crystal that is really a metal.", "The magnetic orders were compared without spin–orbit coupling, which is strong on W, and can change which is lowest.", "r²SCAN+U can choose the wrong magnetic order, or give one to a crystal that really has none."], "caution": "Some of these results are doubtful; see the notes after them.", "structure": {"cell": {"a": 6.457, "c": 6.288}, "sites": [["V", "4a", 0, 0, 0], ["W", "4a", 0, 0, 0.4857], ["O", "8b", 0, 0.2037, 0.7487], ["O", "8b", 0, 0.194, 0.2487]], "relaxed_in": "r²SCAN+U (U = 1 eV on V and 3 eV on W)", "starting_structure": "a calculated one from the Alexandria database"}, "values": {"lines_allowed_by_symmetry": 22, "strongest_line_cm-1": null, "strongest_line_percent_of_area": null, "strongest_line_efficiency_1e-9_per_cm_per_sr": null, "total_efficiency_1e-9_per_cm_per_sr": null, "lines": [{"frequency_cm-1": -103, "symmetry": "E", "kinetic_energy_and_motion": "O 74%; stretches W–O and V–O"}, {"frequency_cm-1": 142, "symmetry": "E", "kinetic_energy_and_motion": "W 55%, O 28%, V 17%"}, {"frequency_cm-1": 144, "symmetry": "B1", "kinetic_energy_and_motion": "W 82%"}, {"frequency_cm-1": 158, "symmetry": "B2", "kinetic_energy_and_motion": "O 100%"}, {"frequency_cm-1": 217, "symmetry": "E", "kinetic_energy_and_motion": "O 37%, W 37%, V 26%"}, {"frequency_cm-1": 257, "symmetry": "E", "kinetic_energy_and_motion": "O 68%, V 18%"}, {"frequency_cm-1": 268, "symmetry": "A1", "kinetic_energy_and_motion": "O 74%, W 24%; stretches W–O"}, {"frequency_cm-1": 274, "symmetry": "B2", "kinetic_energy_and_motion": "O 100%"}, {"frequency_cm-1": 284, "symmetry": "E", "kinetic_energy_and_motion": "O 65%, V 35%"}, {"frequency_cm-1": 339, "symmetry": "E", "kinetic_energy_and_motion": "V 68%, O 18%"}, {"frequency_cm-1": 372, "symmetry": "B1", "kinetic_energy_and_motion": "V 79%"}, {"frequency_cm-1": 374, "symmetry": "A1", "kinetic_energy_and_motion": "V 66%, O 22%"}, {"frequency_cm-1": 447, "symmetry": "B1", "kinetic_energy_and_motion": "O 92%; stretches V–O"}, {"frequency_cm-1": 454, "symmetry": "E", "kinetic_energy_and_motion": "O 99%; stretches W–O"}, {"frequency_cm-1": 524, "symmetry": "E", "kinetic_energy_and_motion": "O 93%; stretches V–O"}, {"frequency_cm-1": 539, "symmetry": "A1", "kinetic_energy_and_motion": "O 85%; stretches V–O"}, {"frequency_cm-1": 560, "symmetry": "B1", "kinetic_energy_and_motion": "O 97%; stretches W–O"}, {"frequency_cm-1": 587, "symmetry": "E", "kinetic_energy_and_motion": "O 96%; stretches W–O"}, {"frequency_cm-1": 632, "symmetry": "A1", "kinetic_energy_and_motion": "O 98%; stretches W–O and V–O"}, {"frequency_cm-1": 662, "symmetry": "B1", "kinetic_energy_and_motion": "O 99%; stretches V–O"}, {"frequency_cm-1": 743, "symmetry": "A1", "kinetic_energy_and_motion": "O 99%; stretches W–O and V–O"}, {"frequency_cm-1": 836, "symmetry": "B1", "kinetic_energy_and_motion": "O 100%; stretches W–O"}], "optical_modes_by_where_symmetry_allows_them": {"Raman": "6B1 + 2B2", "Raman and infrared": "5A1 + 9E", "neither Raman nor infrared": "2A2"}}, "ground_state": {"method": "r²SCAN+U", "program": "dft", "energy_above_hull_meV_per_atom": 22, "magnetic_order": "ferromagnetic"}, "notes_on_the_results": {"notes": ["In frozen waves, with the same functional and other k-points, the mode nearest to the one at 103i cm⁻¹ lies at 85i, so that frequency is doubtful.", "The lines' areas aren't calculated. The DFT code gives a magnet's only in a GGA, and in PBEsol without a U this one has no gap, or almost none.", "An imaginary frequency means that in r²SCAN+U the crystal would distort along that vibration. Moving the atoms along the vibration at 103i cm⁻¹ would lower the space group to Cc or Cm, or further, depending on how its components are combined.", "Its harmonic spectrum, by frozen waves, has a mode of 491i cm⁻¹ at the zone-boundary point q = (0, 0, 1), so the crystal may distort at 0 K, and all of this is for the undistorted structure. With a Hubbard U, so large an imaginary mode, beside unusually noisy force constants, may mean that the electrons' calculated state is itself unstable, or nearly so, to an order of charges or orbitals that its cell or symmetry leaves out. It then doesn't show that the real crystal distorts. The numbers here are for that same state, and may be far off.", "The remaining notes are on the crystal's structure and ground state.", "The crystal lies 22 meV per atom above another structure of this formula, one built by analogy with a form of CrWO₄, in space group Cmmm.", "The gap depends on the magnetic order: on the k-points of the final runs in r²SCAN+U, an order with opposed spins at +3.9 meV per V or W atom has a gap about 0.5 eV wider than the given order's."]}, "run_times": {"this_property": ["r²SCAN+U finite-difference Γ-point phonons with their ground state (12 atoms, 256 k-points, spin-polarised): 5.0 min on 16 vCPUs (AMD EPYC).", "PBEsol single point (12 atoms, 4×4×4 k-mesh, spin-polarised): 14 s on 4 vCPUs (Intel Xeon).", "Together these used 81 vCPU-minutes."]}}